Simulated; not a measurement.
{"formula": "LaTiTaGe2", "space_group": "I-4m2", "property": "relaxed structure and formation energy", "method": {"name": "r²SCAN", "program": "dft", "known_error": "On alloys and other crystals with few anions or none in our tests, it missed measured formation enthalpies by 0.05 eV per atom and volumes by 1.5% on average. Its competing phases and elements may have used any of our builds. Put on one zero, their energies agreed within 0.13 meV per atom in nine of ten, but about one magnetic run in fifty ended in another state."}, "notes": ["A learned potential took the relaxation's first steps, and DFT finished it. No distortion of lower symmetry was looked for, except any that an order of spins or orbitals brings, so the crystal may be unstable against one.", "The values with spin–orbit coupling rest on a further run, with no atom moved. All the others leave it out.", "The hull is built from a list of measured and predicted phases of these elements, in the same method. Most of those were relaxed by a learned potential and then loosely by DFT, which in a few left the potential's cell as it was.", "In our tests the cohesive energies of 22 transition metals missed by 0.4 eV per atom on average, and a compound carries its elements' errors in proportion.", "The states at the Fermi level are averaged over about 0.1 eV.", "Our list of phases has no other structure of this formula, so none was compared."], "structure": {"cell": {"a": 4.131, "c": 12.123}, "sites": [["La", "2a", 0, 0, 0], ["Ti", "2c", 0, 0.5, 0.25], ["Ta", "2d", 0, 0.5, 0.75], ["Ge", "4e", 0, 0, 0.3886]], "relaxed_in": "r²SCAN", "before_relaxation": {"source": "a calculated one from the Alexandria database", "space_group": "I-4m2", "cell": {"a": 4.132, "c": 12.182}, "sites": [["La", "2a", 0, 0, 0], ["Ti", "2c", 0, 0.5, 0.25], ["Ta", "2d", 0, 0.5, 0.75], ["Ge", "4e", 0, 0, 0.3899]]}}, "values": {"formation_energy_eV_per_atom": -0.655, "energy_above_hull_meV_per_atom": 68, "cohesive_energy_eV_per_atom": 5.52, "band_gap_eV": 0.0, "states_at_fermi_level_per_eV_per_atom": 0.63, "unenhanced_sommerfeld_coefficient_mJ_per_K2_per_mol_of_atoms": 1.49, "density_g_per_cm3": 8.24, "volume_Å3_per_atom": 20.68, "magnetic_order": "none", "formation_energy_with_spin_orbit_eV_per_atom": -0.655, "band_gap_with_spin_orbit_eV": 0.0, "states_at_fermi_level_with_spin_orbit_per_eV_per_atom": 0.64, "dimensions_of_bonding": 3, "is_polar": false, "nearest_neighbours_Å": {"Ta–Ge": 2.66, "Ti–Ge": 2.66, "La–Ge": 3.22}, "neighbours": {"La": "8 Ge at 3.22 Å, 4 Ti at 3.67 Å and 4 Ta at 3.67 Å", "Ti": "4 Ge at 2.66 Å, 4 Ta at 2.92 Å and 4 La at 3.67 Å", "Ta": "4 Ge at 2.66 Å, 4 Ti at 2.92 Å and 4 La at 3.67 Å", "Ge": "2 Ti at 2.66 Å, 2 Ta at 2.66 Å, 1 Ge at 2.70 Å and 4 La at 3.22 Å"}, "lowest_mixture_of_other_formulas": [{"formula": "La4Ge3", "space_group": "I-43d", "share_of_atoms": 0.35, "formation_energy_eV_per_atom": -0.974, "structure_is_by_analogy": true}, {"formula": "Ti3Ta3Ge4", "space_group": "Amm2", "share_of_atoms": 0.25, "formation_energy_eV_per_atom": -0.595, "structure_is_from": "Alexandria"}, {"formula": "Ta5Ge3", "space_group": "I4/mcm", "share_of_atoms": 0.2, "formation_energy_eV_per_atom": -0.418, "structure_is_from": "our own calculations"}, {"formula": "Ti5Ge3", "space_group": "P6_3/mcm", "share_of_atoms": 0.2, "formation_energy_eV_per_atom": -0.75, "structure_is_from": "the Materials Project"}], "energy_above_that_mixture_meV_per_atom": 68}, "notes_on_the_results": {"notes": ["The formation energy is relative to double hcp La, ω-Ti (lower in r²SCAN than its usual form), bcc Ta and diamond Ge.", "No lower state came from starting with parallel or opposed spins."]}, "run_times": {"relaxation_and_ground_state": ["The learned potential PET-MAD, first guess at the structure, which DFT may not use (5 atoms): 9 s on 4 vCPUs (AMD EPYC).", "r²SCAN single point, 8 runs: from 10 s (5 atoms, 100 k-points, spin-polarised) to 89 s (10 atoms, 256 k-points, spin-polarised, light settings) on 4 vCPUs (Intel Xeon), summing to 5.0 min.", "r²SCAN single point, 2 runs (10 atoms, spin-polarised, light settings): 17 s (256 k-points) and 36 s (288 k-points) on 16 vCPUs (AMD EPYC).", "r²SCAN relaxation (5 atoms, 400 k-points, 6 steps): 17 s on 4 vCPUs (Intel Xeon).", "r²SCAN single point with band energies (5 atoms, 512 k-points, bands at 187 k-points): 43 s on 4 vCPUs (Intel Xeon).", "r²SCAN single point with density of states (5 atoms, 243 k-points, 1,944-point k-mesh for the density of states): 18 s on 4 vCPUs (Intel Xeon).", "r²SCAN+SOC single point with density of states (5 atoms, 243 k-points, 1,944-point k-mesh for the density of states): 18 s on 16 vCPUs (AMD EPYC).", "Together these used 45 vCPU-minutes."]}}